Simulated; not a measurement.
{"property": "segregation of a dopant, solute or vacancy to a planar fault", "host": "Ag", "host_structure": "fcc", "fault": "coherent twin boundary on (1 1 1)", "guest": "Pt on a site of Ag", "series": ["Guests on sites of Ag at the coherent twin boundary on (1 1 1) in fcc Ag"], "definition": "A segregation energy is that of the cell with the guest at a site, less that with it at the reference, 7.1 Å from the fault's middle. A negative one means that the fault binds the guest.", "method": "r²SCAN in VASP 6.6.1, with plane waves and PAW, in a fixed periodic cell of 168 sites, in which the faults lie 17 Å apart and the guest 10.1 Å from its images. The learned potential PET-MAD, which knows no charge, relaxed 12 starts, with the guest or its neighbours pushed off each site. r²SCAN relaxed every atom, from each ideal site, with no shake to break a start's symmetry. It took the PAW files Ag and Pt, and our own optimiser moved the atoms. Any Bader charges are critic2's, on VASP's grid, and any moments are within the PAW spheres. The plane waves had a cutoff of 350 eV, with Gaussian smearing of 0.2 eV, and energies are taken to zero width. It was relaxed on 4×4×1 k-points, and its energy is on 6×6×2. Each final structure was run with and without spin, on the coarser mesh, and the lower state kept. PBEsol and RPBE repeated the main sites as single points on r²SCAN's structures, at 350 and 350 eV. The structures were scaled by 0.987 for PBEsol and 1.026 for RPBE, which brings the pure host to that functional's own volume. There is no spin–orbit coupling, and no vibration or temperature. Neighbours are listed out to 3.54 Å, or to 1.22 times the nearest one's distance if that is more. The clean fault's and the perfect crystal's values are from smaller cells, with their own meshes and cutoffs.", "known_errors": "No segregation energy has been checked directly. The changes that they imply in an intrinsic fault's energy missed their check against four measured alloys of Cu and Ag, with 5 to 10% of solute: all fell, as measured, but the median error was 75% (8 mJ/m²), and the three of Cu fell too far. Wider or longer cells, or denser k-meshes, moved the energies of ten substitutional solutes in nonmagnetic elemental metals by 0.005 eV (5%) on average, and at most by 0.02. Larger cells weren't tried in compounds. A search with three times the starts and no symmetry changed one of 13 cases drawn at random, none of them an interstitial, by over 0.01 eV. That was Ni in TiN, by 0.06, which can leave its site in several directions. A metal's expansion is an estimate, corrected by the finer mesh's stress and a guessed stiffness, and can differ by 0.05 Å from its relaxed structure's. Any checks and tests that are quoted were made in another program, our DFT code, on like cells. On six nonmagnetic solutes in metals, the two programs' segregation energies differed on average by 0.005 eV (6%) in r²SCAN, and 0.006 (9%) in PBEsol and RPBE.", "segregation_energy_on_the_site_nearest_the_fault's_middle_eV": {"r2SCAN": 0.017, "PBEsol": 0.024, "RPBE": 0.014}, "agreement": "The methods agree on the sign. They span 0.01, or 55% of their mean size.", "lowest_site_near_the_fault": {"height_ang": -2.38, "segregation_energy_eV": {"r2SCAN": 0.01, "PBEsol": 0.012, "RPBE": 0.008}}, "sites": [{"height_ang": 0.0, "segregation_energy_eV": {"r2SCAN": 0.017, "PBEsol": 0.024, "RPBE": 0.014}, "r2SCAN": {"without_the_guest": {"stacking": "hexagonal", "neighbours_ang": "6 Ag at 2.904, 6 Ag at 2.909"}, "neighbours_ang": "6 Ag at 2.884, 6 Ag at 2.889", "move_off_the_site_ang": 0.0, "bader_charge_e": -0.5, "segregation_on_the_coarser_mesh_eV": 0.011}}, {"height_ang": -2.38, "segregation_energy_eV": {"r2SCAN": 0.01, "PBEsol": 0.012, "RPBE": 0.008}, "r2SCAN": {"without_the_guest": {"stacking": "cubic", "neighbours_ang": "9 Ag at 2.904, 3 Ag at 2.909"}, "neighbours_ang": "9 Ag at 2.883, 3 Ag at 2.889", "move_off_the_site_ang": 0.0, "bader_charge_e": -0.5, "segregation_on_the_coarser_mesh_eV": 0.008}}, {"height_ang": -4.75, "segregation_energy_eV": {"r2SCAN": 0.0}, "r2SCAN": {"without_the_guest": {"stacking": "cubic", "neighbours_ang": "12 Ag at 2.905"}, "neighbours_ang": "12 Ag at 2.884", "move_off_the_site_ang": 0.0, "bader_charge_e": -0.5, "segregation_on_the_coarser_mesh_eV": 0.001}}, {"height_ang": -7.12, "role": "the reference", "stands_at_eV": 0.0, "r2SCAN": {"without_the_guest": {"stacking": "cubic", "neighbours_ang": "12 Ag at 2.905"}, "neighbours_ang": "12 Ag at 2.884", "move_off_the_site_ang": 0.0, "bader_charge_e": -0.5}}], "clean_fault_r2SCAN": {"energy_mJ_per_m2": 9.3, "expansion_along_the_normal_ang": 0.01, "volume_for_each_site_ang3": 17.33}, "perfect_crystal_r2SCAN": {"space_group": "Fm-3m (225)", "unstrained_cell_to_which_the_indices_refer": {"a_ang": 4.106, "b_ang": 4.106, "c_ang": 4.106, "alpha": 90.0, "beta": 90.0, "gamma": 90.0}, "bulk_modulus_at_fixed_shape_and_sites_GPa": 103}, "structures_r2SCAN": {"about": "The atoms are those nearest the guest, in Å from it, with z along the fault's normal.", "cell_ang": [[8.711, -5.029, 0.0], [0.0, 10.058, 0.0], [0.0, 0.0, 33.229]], "at_a_height_of_0.0_ang": ["Pt 0.000 0.000 0.000", "Ag 1.440 2.499 0.000", "Ag 2.884 -0.002 0.000", "Ag -1.444 -2.497 0.000", "Ag 1.444 -2.497 0.000", "Ag -2.884 -0.002 0.000", "Ag -1.440 2.499 0.000", "Ag 1.442 0.832 -2.361", "Ag 1.442 0.832 2.361", "Ag 0.000 -1.665 -2.361", "Ag 0.000 -1.665 2.361", "Ag -1.442 0.832 -2.361", "Ag -1.442 0.832 2.361", "Ag -2.911 -1.681 -2.380", "Ag -2.911 -1.681 2.380", "Ag 2.911 -1.681 -2.380", "Ag 2.911 -1.681 2.380", "Ag 0.000 3.361 -2.380", "Ag 0.000 3.361 2.380", "Ag 2.899 3.351 -2.373", "Ag 2.899 3.351 2.373", "Ag 4.351 0.835 -2.373", "Ag 4.351 0.835 2.373", "Ag -1.453 -4.186 -2.373", "Ag -1.453 -4.186 2.373", "Ag 1.453 -4.186 -2.373", "Ag 1.453 -4.186 2.373", "Ag -4.351 0.835 -2.373", "Ag -4.351 0.835 2.373", "Ag -2.899 3.351 -2.373"], "at_the_reference": ["Pt 0.000 0.000 0.000", "Ag 1.442 0.832 -2.355", "Ag 1.442 2.498 0.000", "Ag 2.884 0.000 0.000", "Ag -1.442 -0.832 2.355", "Ag -1.442 -2.498 0.000", "Ag 1.442 -0.832 2.355", "Ag 0.000 -1.665 -2.355", "Ag 1.442 -2.498 0.000", "Ag -2.884 0.000 0.000", "Ag 0.000 1.665 2.355", "Ag -1.442 0.832 -2.355", "Ag -1.442 2.498 0.000", "Ag -2.912 -1.681 -2.375", "Ag 2.912 -1.681 -2.375", "Ag 0.000 3.362 -2.375", "Ag 2.911 1.681 2.376", "Ag 0.000 -3.362 2.376", "Ag -2.911 1.681 2.376", "Ag -4.352 -0.834 2.370", "Ag 2.898 3.352 -2.369", "Ag -2.898 -3.351 2.370", "Ag 4.352 0.834 -2.369", "Ag -1.453 -4.186 -2.369", "Ag 2.898 -3.351 2.370", "Ag 1.453 -4.186 -2.369", "Ag 4.352 -0.834 2.370", "Ag -4.352 0.834 -2.369", "Ag -1.453 4.186 2.370", "Ag -2.898 3.352 -2.369"]}, "run_times": ["r²SCAN relaxation of the perfect crystal, in VASP (1 atoms): 360 s on 16 vCPUs (AMD EPYC).", "r²SCAN relaxation of a fault, with single points of it and of the perfect crystal, in VASP (14 atoms): 1,988 s on 32 vCPUs (AMD EPYC).", "a search of a guest's sites and forms on the learned potential PET-MAD (168 atoms): 87 s on 16 vCPUs (AMD EPYC).", "r²SCAN runs of the wide cell without a guest, in VASP, 2 runs (168 atoms): 3,493 to 20,328 s each on 32 vCPUs (AMD EPYC, Intel Xeon).", "r²SCAN relaxation and single point of a guest at one site, in VASP, 4 runs (168 atoms): 13,223 to 24,465 s each on 32 vCPUs (AMD EPYC, Intel Xeon).", "PBEsol search for the perfect crystal's volume, in VASP (1 atoms): 79 s on 16 vCPUs (AMD EPYC).", "PBEsol single points on r²SCAN's structures, in VASP, 3 runs (168 atoms): 4,080 to 10,776 s each on 32 vCPUs (AMD EPYC).", "RPBE search for the perfect crystal's volume, in VASP (1 atoms): 108 s on 16 vCPUs (AMD EPYC).", "RPBE single points on r²SCAN's structures, in VASP, 3 runs (168 atoms): 4,146 to 7,424 s each on 32 vCPUs (AMD EPYC, Intel Xeon)."]}